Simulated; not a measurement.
{"formula": "HfTi3C2As2", "space_group": "P3m1", "property": "plasma frequency and Fermi velocity", "method": {"name": "r²SCAN", "program": "The DFT code and BoltzTraP2 26.3.1", "known_error": "In our tests on 28 metals, its plasma frequencies missed the measured ones by 13% in the median and were mostly too high, most of all in the magnets Fe and FeSn, at 1.7 and 2.6 times the measured."}, "notes": ["BoltzTraP2 interpolated the bands from 216 irreducible k-points. The sums over the Fermi surface are at 300 K, without spin–orbit coupling. The plasma frequency is Drude's, unscreened. All electrons are taken to have one mean free path λ, which isn't calculated. Correlations that make electrons heavier are left out."], "structure": {"cell": {"a": 3.278, "c": 11.977}, "sites": [["Hf", "1a", 0, 0, 0], ["Ti", "1a", 0, 0, 0.3129], ["Ti", "1b", "1/3", "2/3", 0.5011], ["Ti", "1b", "1/3", "2/3", 0.8006], ["C", "1c", "2/3", "1/3", 0.4067], ["C", "1c", "2/3", "1/3", 0.8954], ["As", "1a", 0, 0, 0.6507], ["As", "1b", "1/3", "2/3", 0.1641]], "relaxed_in": "r²SCAN", "starting_structure": "a calculated one from the Open Quantum Materials Database"}, "values": {"plasma_frequency_eV": 3.94, "rms_fermi_velocity_1e5_m_per_s": 3.44, "resistivity_times_mean_free_path_1e-16_ohm_m2": 11.7, "lowest_plasma_frequency_eV": 3.59, "highest_plasma_frequency_eV": 4.1, "resistivity_times_mean_free_path_along_best_axis_1e-16_ohm_m2": 11.1, "resistivity_times_mean_free_path_along_worst_axis_1e-16_ohm_m2": 13.1}, "ground_state": {"method": "r²SCAN", "program": "dft", "energy_above_hull_meV_per_atom": 39, "magnetic_order": "none"}, "notes_on_the_results": {"notes": ["The plasma frequency is 4.10 eV in the ab plane and 3.59 along c, with a root mean square of 3.94. On their own k-mesh, these sums have 0.70 states per eV and atom at the Fermi level.", "The resistivity times λ is 11.1 × 10⁻¹⁶ Ω m² in the ab plane and 13.1 along c, with a harmonic mean of 11.7."]}, "run_times": {"this_property": ["r²SCAN single point with band energies (8 atoms, 576 k-points, bands at 88 k-points): 22 s on 4 vCPUs (AMD EPYC).", "r²SCAN single point with band energies, 2 runs (8 atoms, 576 k-points): 11 s (bands at 216 k-points) and 15 s (bands at 320 k-points) on 16 vCPUs (AMD EPYC).", "BoltzTraP2, band interpolation and Boltzmann transport, 2 runs (8 atoms, 7 bands): 5 s (216 irreducible k-points) and 6 s (88 irreducible k-points) on 4 vCPUs (AMD EPYC).", "Together these used 9.1 vCPU-minutes."]}}